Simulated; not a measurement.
{"series": "Knocking O, kicked with any ligands of its own, off α-quartz SiO₂(0001) with 9.7 geminal silanols per nm², along the normal, after a modification (added HCl)", "what_changes": "the coverage, and with it the site", "about": "These values are gathered from the members' own records, and the series may have further members that aren't given here. A pair of members is compared in the methods that have both. The methods disagree on it if two put it in opposite orders, each by more than any stated margin, and it's otherwise too close to tell if one is within that margin. Signs are counted likewise. A percentage is null where the mean size is within the margin. Agreement between methods doesn't show that they're right.", "quantities": [{"quantity": "the least kick that takes it off, in eV", "methods_and_checks": ["Molecular dynamics in r²SCAN in VASP, on few k-points, with each threshold found to within 3%. Where surfaces are compared, each has one site, chosen for its few bonds to the host, and beside a foreign atom if any is. It needn't be the easiest site. A group's atoms all get the same velocity, and the threshold for a recoil of just one of them could be quite different. A sample was searched again in other functionals. Three thresholds in r²SCAN were checked against electron-beam damage. A threshold's largest part is the energy to free an atom, which was checked by 24 elements' cohesive energies, without zero-point or spin–orbit terms. In r²SCAN those are a mean of 0.36 eV (6%) off, and the differences between elements 0.51 eV (25%), of which 94% have the right sign. The three thresholds meet the marks that were set beforehand, and those differences miss theirs, of 20%. Neither check has a surface of this sort, so it's unchecked."], "members": [{"member": "none: OH from atom 119, with 1 bond to Si", "r²SCAN": 7.83}, {"member": "6 in the cell, or 4.2 per nm²: H₃O from atom 120, with 0 bonds to the rest", "note": "Its own record lists doubts.", "r²SCAN": 6.79}]}, {"quantity": "the frozen removal energy, in eV", "methods_and_checks": ["In VASP, on few k-points. The energy to take the kicked atoms far away with every atom frozen, theirs and the slab's, as single points on the r²SCAN structure. The slab and the free atoms are each neutral, and each the lowest that a few starting spins led to. The other methods start from r²SCAN's electronic states, and only rVV10 has long-range dispersion. Nothing relaxes, so it's more than a desorption energy. It can't be measured."], "members": [{"member": "none: OH from atom 119, with 1 bond to Si", "r²SCAN": 6.36, "r²SCAN+rVV10": 6.45, "PBEsol": 6.7, "RPBE": 5.85, "HSE06": 6.3}, {"member": "6 in the cell, or 4.2 per nm²: H₃O from atom 120, with 0 bonds to the rest", "note": "Its own record lists doubts.", "r²SCAN": 6.49, "r²SCAN+rVV10": 6.58, "PBEsol": 6.42, "RPBE": 5.77, "HSE06": 6.79}], "agreement": {"margin": 0.1, "all methods": {"on_each_member's_sign": {"agree": 2, "disagree": 0}, "on_each_pair's_order": {"agree": 0, "disagree": 1}}, "r²SCAN+rVV10 against r²SCAN": {"on_each_member's_sign": {"agree": 2, "disagree": 0}, "on_each_pair's_order": {"agree": 1, "disagree": 0}, "mean_difference": 0.09, "mean_absolute_difference_as_percent_of_the_mean_size": 1.4, "mean_absolute_difference_in_changes_between_members_as_percent_of_their_mean_size": 0.0}, "PBEsol against r²SCAN": {"on_each_member's_sign": {"agree": 2, "disagree": 0}, "on_each_pair's_order": {"agree": 0, "disagree": 1}, "mean_difference": 0.135, "mean_absolute_difference_as_percent_of_the_mean_size": 3.2, "mean_absolute_difference_in_changes_between_members_as_percent_of_their_mean_size": 315.4}, "RPBE against r²SCAN": {"on_each_member's_sign": {"agree": 2, "disagree": 0}, "on_each_pair's_order": {"agree": 0, "disagree": 0, "too_close_to_tell": 1}, "mean_difference": -0.615, "mean_absolute_difference_as_percent_of_the_mean_size": 9.6, "mean_absolute_difference_in_changes_between_members_as_percent_of_their_mean_size": 161.5}, "HSE06 against r²SCAN": {"on_each_member's_sign": {"agree": 2, "disagree": 0}, "on_each_pair's_order": {"agree": 1, "disagree": 0}, "mean_difference": 0.12, "mean_absolute_difference_as_percent_of_the_mean_size": 2.8, "mean_absolute_difference_in_changes_between_members_as_percent_of_their_mean_size": 276.9}}}]}